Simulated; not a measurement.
{"series": "Capture at the levels of Ru_Al in wurtzite AlN", "what_changes": "the charge", "about": "These values are gathered from the members' own records, and the series may have further members that aren't given here. A pair of members is compared in the methods that have both. The methods disagree on it if two put it in opposite orders, each by more than any stated margin, and it's otherwise too close to tell if one is within that margin. Signs are counted likewise. A percentage is null where the mean size is within the margin. Agreement between methods doesn't show that they're right.", "quantities": [{"quantity": "the level above the valence band, in eV", "methods_and_checks": ["DFT, in supercells of 120 to 224 sites, with the screened hybrid HSE06, r²SCAN with 1/ε∞ of exact exchange (DD-r²SCAN), the middle-range hybrid HISS and plain r²SCAN. Each has its own band edges and its own curves, along the line between the two charges' minima. A small v is a vacancy. HSE06's levels passed their lab check, missing 55 measured ones, mostly in Si, Ge and GaN, by 0.13 eV on average (10% of the gap), while HISS's and r²SCAN's failed it. HSE06's differences within a host missed by 0.14 eV, nearly their own mean size, its only three in oxides were about 0.4 eV too shallow, and no gate oxide or silicon nitride was checked."], "members": [{"member": "(+2/+1)", "HSE06": 0.85, "DD-r²SCAN": 1.29, "HISS": 1.07, "r²SCAN": 0.51}, {"member": "(+1/0)", "HSE06": 2.77, "DD-r²SCAN": 3.14, "HISS": 3.05, "r²SCAN": 2.31}, {"member": "(0/-1)", "note": "Its own record has further notes.", "HSE06": 3.48, "DD-r²SCAN": 3.92, "HISS": 3.81, "r²SCAN": 3.04}, {"member": "(-1/-2)", "note": "Its own record has further notes.", "HSE06": 4.28, "DD-r²SCAN": 4.66, "HISS": 4.74, "r²SCAN": 3.71}], "agreement": {"margin": 0.03, "all methods": {"on_each_member's_sign": {"agree": 4, "disagree": 0}, "on_each_pair's_order": {"agree": 6, "disagree": 0}}, "DD-r²SCAN against HSE06": {"on_each_member's_sign": {"agree": 4, "disagree": 0}, "on_each_pair's_order": {"agree": 6, "disagree": 0}, "mean_difference": 0.407, "mean_absolute_difference_as_percent_of_the_mean_size": 14.3, "mean_absolute_difference_in_changes_between_members_as_percent_of_their_mean_size": 2.5}, "HISS against HSE06": {"on_each_member's_sign": {"agree": 4, "disagree": 0}, "on_each_pair's_order": {"agree": 6, "disagree": 0}, "mean_difference": 0.323, "mean_absolute_difference_as_percent_of_the_mean_size": 11.3, "mean_absolute_difference_in_changes_between_members_as_percent_of_their_mean_size": 7.0}, "r²SCAN against HSE06": {"on_each_member's_sign": {"agree": 4, "disagree": 0}, "on_each_pair's_order": {"agree": 6, "disagree": 0}, "mean_difference": -0.453, "mean_absolute_difference_as_percent_of_the_mean_size": 15.9, "mean_absolute_difference_in_changes_between_members_as_percent_of_their_mean_size": 6.5}}}, {"quantity": "the mean of the two charges' relaxation energies, in eV", "methods_and_checks": ["DFT, in supercells of 120 to 224 sites, with the screened hybrid HSE06, r²SCAN with 1/ε∞ of exact exchange (DD-r²SCAN), the middle-range hybrid HISS and plain r²SCAN. Each has its own band edges and its own curves, along the line between the two charges' minima. A small v is a vacancy. These missed their lab check: 20 in HSE06, mostly in GaN, were too large by 0.17 eV on average (53% of their mean), as an offset and not a factor, though changes within a host were good to 28%."], "members": [{"member": "(+2/+1)", "HSE06": 0.62, "DD-r²SCAN": 0.64, "HISS": 0.68, "r²SCAN": 0.56}, {"member": "(+1/0)", "HSE06": 0.78, "DD-r²SCAN": 0.82, "HISS": 0.86, "r²SCAN": 0.73}, {"member": "(0/-1)", "note": "Its own record has further notes.", "HSE06": 0.73, "DD-r²SCAN": 0.74, "HISS": 0.8, "r²SCAN": 0.66}, {"member": "(-1/-2)", "note": "Its own record has further notes.", "HSE06": 1.06, "DD-r²SCAN": 1.06, "HISS": 1.1}]}, {"quantity": "the classical barrier to capturing an electron, in eV, where the level is in the gap and the curves give one under 2.5", "methods_and_checks": ["DFT, in supercells of 120 to 224 sites, with the screened hybrid HSE06, r²SCAN with 1/ε∞ of exact exchange (DD-r²SCAN), the middle-range hybrid HISS and plain r²SCAN. Each has its own band edges and its own curves, along the line between the two charges' minima. A small v is a vacancy. These missed their lab check: half of 16 in HSE06 were 0.12 to 2.3 eV where the measured activation energy is under 0.09, so a high one doesn't show that the real capture is slow."], "members": [{"member": "(+2/+1)", "note": "HSE06's is over 2.5."}, {"member": "(+1/0)", "note": "HSE06's, DD-r²SCAN's, HISS's and r²SCAN's rest on an extended curve."}, {"member": "(0/-1)", "note": "Its own record has further notes."}, {"member": "(-1/-2)", "note": "Its own record has further notes.", "HSE06": 0.02, "r²SCAN": 0.01}]}, {"quantity": "the classical barrier to capturing a hole, in eV, where the level is in the gap and the curves give one under 2.5", "methods_and_checks": ["DFT, in supercells of 120 to 224 sites, with the screened hybrid HSE06, r²SCAN with 1/ε∞ of exact exchange (DD-r²SCAN), the middle-range hybrid HISS and plain r²SCAN. Each has its own band edges and its own curves, along the line between the two charges' minima. A small v is a vacancy. These missed their lab check: half of 16 in HSE06 were 0.12 to 2.3 eV where the measured activation energy is under 0.09, so a high one doesn't show that the real capture is slow."], "members": [{"member": "(+2/+1)", "note": "HSE06's, DD-r²SCAN's and HISS's rest on an extended curve.", "HSE06": 0.03, "HISS": 0.07, "r²SCAN": 0.0}, {"member": "(+1/0)"}, {"member": "(0/-1)", "note": "Its own record has further notes. HSE06's is over 2.5. r²SCAN's rests on an extended curve."}, {"member": "(-1/-2)", "note": "Its own record has further notes. HSE06's is over 2.5."}]}]}